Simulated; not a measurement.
{"formula": "HgNpCl5", "space_group": "P-1", "property": "Bader charges", "method": {"name": "r²SCAN+rVV10, with Bader's analysis of the density", "program": "our DFT code", "known_error": "In our tests on over 100 crystals, our DFT code's and VASP's mean charges of an element differed by 0.01 e in the median, and by about 0.3 e at most, in perchlorates, where our DFT code's match a calculation with all the electrons."}, "notes": ["Sites are numbered by element in the order of the structure's list, and are given only where an element's atoms differ by 0.05 e or more.", "A Bader charge is not an oxidation state: in a salt it's usually smaller, and in an alloy it also counts how the atoms share the space.", "Our own script averages the atoms' charges, and gives any maximum of the density on a bond between two like atoms of a non-metal or metalloid to those atoms.", "The values leave out spin–orbit coupling.", "The remaining notes are on the crystal's structure and ground state.", "A partly filled 5f shell has several states in r²SCAN, and a calculation can end in one that is up to 0.1 eV per atom above the lowest, with another gap and another ranking of the magnetic orders.", "The ground state's moments on neptunium are the spins alone, without the orbital moments that spin–orbit coupling brings. The real moments on neptunium, and their order, may be quite different, or they may vanish.", "r²SCAN puts the filled 5f levels of neptunium too high and the empty ones too low, so the real gap may be much wider than r²SCAN's, as it was by 1.5 to 2 eV in our tests of three dioxides.", "r²SCAN+rVV10 can choose the wrong magnetic order, or give one to a crystal that really has none."], "caution": "The crystal's structure or ground state is in some doubt; see the notes after the results.", "structure": {"cell": {"a": 6.281, "b": 8.07, "c": 9.212, "alpha": 67.65, "beta": 79.26, "gamma": 76.22}, "sites": [["Hg", "2i", 0.4329, 0.3849, 0.1316], ["Np", "1a", 0, 0, 0], ["Np", "1g", 0, 0.5, 0.5], ["Cl", "2i", 0.0488, 0.2627, 0.0733], ["Cl", "2i", 0.1886, 0.7563, 0.261], ["Cl", "2i", 0.2649, 0.5007, 0.6727], ["Cl", "2i", 0.2857, 0.2405, 0.4161], ["Cl", "2i", 0.3796, 0.9887, 0.8362]], "relaxed_in": "r²SCAN+rVV10", "starting_structure": "a calculated one from the Alexandria database"}, "values": {"mean_charges_e": {"Hg": 0.58, "Np": 2.32, "Cl": -0.58}, "charges_of_unlike_sites_e": {"Cl1": -0.59, "Cl2": -0.64, "Cl3": -0.56, "Cl4": -0.52, "Cl5": -0.58}, "mean_basin_volumes_Å3": {"Hg": 26.0, "Np": 18.5, "Cl": 30.7}}, "ground_state": {"method": "r²SCAN+rVV10", "program": "our DFT code", "energy_above_hull_meV_per_atom": 72, "magnetic_order": "ferromagnetic", "kind_of_order_is_decided_in_this_method": false}, "notes_on_the_results": {"notes": ["The basins leave out 5% of the cell, where the density is under 0.001 electrons per bohr³.", "The remaining notes are on the crystal's structure and ground state.", "The crystal's relaxation moved far from the starting structure.", "The magnetic order is undecided, since the lowest states are too close to rank with confidence."]}, "run_times": {"this_property": ["Our DFT code, r²SCAN+rVV10 single point with Bader charges (14 atoms, 96 k-points, spin-polarised): 1.9 min on 16 vCPUs (Intel Xeon)."]}}